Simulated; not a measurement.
{"formula": "Tm6CoBi2", "space_group": "P-62m", "property": "surface energy and work function", "of": {"face": "(0 0 0 1)", "terminations": ["Tm3Co, with Tm3Bi2 at 2.03 Å beneath it as cut", "Tm3Bi2, with Tm3Co at 2.03 Å beneath it as cut"]}, "method": {"name": "r²SCAN+rVV10 on a slab", "program": "our DFT code", "known_error": "In our r²SCAN tests on four faces of Fe and Ni, work functions were 0.25 to 1.0 eV too low, and Fe's mean surface energy matched measurement; other magnets' are untested."}, "notes": ["The slab was started in the crystal's magnetic order, and no other was tried at the face.", "The surface stress is rough: in our test on one face of a metal, it went from 0.8 to 1.9 N/m with the mesh and the thickness.", "The moments are sizes, for each element's outermost atoms, however deep those lie. Each is within a sphere whose radius is about 0.4 of its atom's shortest bond, so a change in that bond at the face changes the value by that alone.", "The cut breaks 15.6 Tm–Tm (3.44 to 3.67 Å), 10.4 Tm–Bi (3.23 Å) and 5.2 Tm–Co (2.79 Å) bonds per nm², for the two new faces together.", "The slab's two sides differ, so its energy and stress are their means, and any pair of numbers is in the order of the terminations.", "The slab is bare and stoichiometric. A learned potential (PET-OMat) chose its cut and starting positions, from which r²SCAN+rVV10 relaxed it, with its middle held. A reconstruction may have been missed, and no other thickness was tried.", "The values leave out spin–orbit coupling.", "The remaining notes are on the crystal's structure and ground state.", "Tm is calculated as trivalent, with its 4f electrons held in the core, so their moment and levels are left out. Its PAW file is pslibrary's, regenerated with an added f projector that was set by agreement with VASP.", "r²SCAN puts the magnetic metals Cr, Fe and Co too low in energy beside many of their compounds, so one that has been made can seem unstable, most of all where that element is among its competing phases.", "The ground state's values with spin–orbit coupling are our DFT code's without it, plus the changes that VASP finds in r²SCAN, since our DFT code can't add it with our PAW files that hold 4f electrons in the core.", "r²SCAN+rVV10 can give a metal moments that are too large, or that the real one lacks, and can choose the wrong order."], "structure": {"cell": {"a": 8.149, "c": 4.06}, "sites": [["Tm", "3f", 0.3906, 0, 0], ["Tm", "3g", 0.766, 0, 0.5], ["Co", "1a", 0, 0, 0], ["Bi", "2d", "1/3", "2/3", 0.5]], "relaxed_in": "r²SCAN+rVV10", "starting_structure": "a calculated one from the Materials Project", "slab": {"atoms": 27, "thickness_A": 12.2, "surface_cell": {"a": 8.15, "b": 8.15, "gamma": 120.0}}}, "values": {"mean_surface_energy_J_per_m2": 1.27, "work_function_eV": [3.02, 3.58], "mean_tensile_surface_stress_averaged_over_directions_N_per_m": 0.7, "outer_atoms_move_out_from_slab_middle_A": [{"Tm": 0.08, "Co": -0.71}, {"Tm": -0.12, "Bi": 0.05}], "moment_within_spheres_of_topmost_atoms_μB": [{"Co": 0.29}, {"Co": 1.18}], "their_moment_within_spheres_in_the_crystal_μB": [{"Co": 1.14}, {"Co": 1.14}]}, "ground_state": {"method": "r²SCAN+rVV10", "program": "our DFT code", "energy_above_hull_meV_per_atom": 8, "magnetic_order_without_4f_moments": "ferromagnetic"}, "notes_on_the_results": {"notes": ["The remaining notes are on the crystal's structure and ground state.", "Its lanthanide's own metal may have a lower magnetic order or stacking than we have counted, which could raise the energy above the hull slightly."]}, "run_times": {"this_property": ["The learned potential PET-OMat, first guess at the structure, which DFT may not use (9 atoms): 6 s on 4 vCPUs (AMD EPYC).", "The learned potential PET-OMat, screening and relaxations of candidate slabs, 3 runs (at most 96 atoms): from 27 s (1 face) to 2.2 min (9 faces) on 16 vCPUs (AMD EPYC), summing to 3.9 min.", "Our DFT code, r²SCAN+rVV10 relaxation in a fixed cell, 4 runs (spin-polarised, cell with vacuum): from 3.1 min (18 atoms, 45 k-points, 6 steps) to 5.6 min (27 atoms, 25 k-points, 7 steps) on 16 vCPUs (Intel Xeon), summing to 19 min.", "Our DFT code, r²SCAN+rVV10 single point, 6 runs (spin-polarised): from 76 s (9 atoms, 784 k-points) to 24 min (27 atoms, 56 k-points, cell with vacuum) on 16 vCPUs (Intel Xeon), summing to 46 min.", "Together these used 18 vCPU-hours.", "These runs were for 3 cuts of its faces together."]}}